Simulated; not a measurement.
{"formula": "KNaTeO4", "space_group": "P2_1/m", "property": "relaxed structure and formation energy", "method": {"name": "r²SCAN", "program": "dft", "known_error": "On oxides and halides in our tests, it missed measured formation enthalpies by 0.07 eV per atom and volumes by 1% on average. Its competing phases and elements may have used any of our builds. Put on one zero, their energies agreed within 0.13 meV per atom in nine of ten, but about one magnetic run in fifty ended in another state."}, "notes": ["A learned potential took the relaxation's first steps, and DFT finished it. No distortion of lower symmetry was looked for, except any that an order of spins or orbitals brings, so the crystal may be unstable against one.", "The values with spin–orbit coupling rest on a further run, with no atom moved. All the others leave it out.", "The hull is built from a list of measured and predicted phases of these elements, in the same method. Most of those were relaxed by a learned potential and then loosely by DFT, which in a few left the potential's cell as it was.", "A label such as O1 counts that element's sites, in the structure's order.", "The formation energy is relative to bcc K, bcc Na, trigonal Te and O₂ molecules.", "Our list of phases has no other structure of this formula, so none was compared.", "The gap in r²SCAN is typically 20 to 30% too narrow, by our tests."], "values": {"formation_energy_eV_per_atom": -1.456, "energy_above_hull_meV_per_atom": 103, "cohesive_energy_eV_per_atom": 3.68, "band_gap_eV": 3.44, "gap_is_direct": false, "least_direct_gap_eV": 3.45, "density_g_per_cm3": 3.29, "volume_Å3_per_atom": 18.26, "magnetic_order": "none", "formation_energy_with_spin_orbit_eV_per_atom": -1.447, "band_gap_with_spin_orbit_eV": 3.44, "least_direct_gap_with_spin_orbit_eV": 3.46, "dimensions_of_bonding": 3, "is_polar": false, "nearest_neighbours_Å": {"Te–O": 1.81, "Na–O": 2.34, "K–O": 2.62}, "neighbours": {"K": "8 O at 2.62 to 3.28 Å", "Na": "6 O at 2.34 to 2.69 Å [distorted NaO₆ trigonal prism]", "Te": "4 O (1 at 1.81, 1 at 1.82 and 2 at 1.83 Å) [TeO₄ tetrahedron, angles 101 to 113°]", "O1": "1 Te at 1.82 Å, 1 Na at 2.59 Å and 3 K (1 at 2.62 and 2 at 3.28 Å)", "O2": "1 Te at 1.81 Å, 1 Na at 2.50 Å and 1 K at 2.62 Å", "O3": "1 Te at 1.83 Å, 2 Na at 2.34 and 2.69 Å and 2 K at 2.89 and 3.07 Å"}, "shortest_distances_of_other_pairs_Å": {"K–Na": 3.56, "K–Te": 3.66, "Na–Na": 3.76}, "lowest_mixture_of_other_formulas": [{"formula": "K2TeO4", "space_group": "C2/c", "share_of_atoms": 0.5, "formation_energy_eV_per_atom": -1.558, "structure_is_from": "our own calculations"}, {"formula": "Na2TeO4", "space_group": "P4_122", "share_of_atoms": 0.5, "formation_energy_eV_per_atom": -1.558, "structure_is_by_analogy": true}], "energy_above_that_mixture_meV_per_atom": 103}, "structure": {"cell": {"a": 6.132, "b": 6.143, "c": 7.096, "beta": 106.95}, "sites": [["K", "2e", 0.2257, 0.25, 0.448], ["Na", "2e", 0.3153, 0.25, 0.9673], ["Te", "2e", 0.7727, 0.25, 0.8348], ["O", "2e", 0.9501, 0.25, 0.6693], ["O", "2e", 0.9667, 0.25, 0.0828], ["O", "4f", 0.4259, 0.5207, 0.2092]], "relaxed_in": "r²SCAN", "before_relaxation": {"source": "a calculated one from the Alexandria database", "space_group": "P2_1/m", "cell": {"a": 6.243, "b": 6.329, "c": 7.219, "beta": 106.84}, "sites": [["K", "2e", 0.2234, 0.25, 0.4469], ["Na", "2e", 0.319, 0.25, 0.9734], ["Te", "2e", 0.777, 0.25, 0.835], ["O", "2e", 0.9537, 0.25, 0.6701], ["O", "2e", 0.9687, 0.25, 0.0822], ["O", "4f", 0.4217, 0.5246, 0.209]]}}, "notes_on_the_results": {"notes": ["Through its 6 O, Na shares edges with 2 Na and 2 Te, and corners with 2 Te. Through its 4 O, Te shares edges with 2 Na, and corners with 2 Na. That count leaves out K.", "No moments survive from a start with parallel spins.", "The band gap is indirect, from a point near k = (0.18, 0, 0.14) to Γ. At their nearest, the two edges' k-points lie 0.27 Å⁻¹ apart. The least direct gap lies at Γ. Here k is in the reciprocal axes of the conventional cell."]}, "run_times": {"relaxation_and_ground_state": ["The learned potential PET-MAD, first guess at the structure, which DFT may not use (14 atoms): 17 s on 4 vCPUs (AMD EPYC).", "r²SCAN single point, 3 runs (14 atoms): from 4 s (24 k-points) to 9 s (144 k-points) on 4 vCPUs (AMD EPYC), summing to 19 s.", "r²SCAN relaxation (14 atoms, 36 k-points, 5 steps): 8 s on 4 vCPUs (AMD EPYC).", "r²SCAN single point with band energies (14 atoms, 36 k-points, bands at 85 k-points): 5 s on 16 vCPUs (AMD EPYC).", "r²SCAN single point with band energies (14 atoms, 36 k-points, bands at 15 k-points): 5 s on 4 vCPUs (AMD EPYC).", "r²SCAN+SOC single point with band energies (14 atoms, 24 k-points, bands at 15 k-points): 6 s on 16 vCPUs (AMD EPYC).", "Together these used 6.2 vCPU-minutes."]}}